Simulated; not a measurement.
{"fragment": "CH2CCH2", "formula": "C3H4", "face": "β-Mo₂N(001)", "about": "Part of a network of reactions for the thermal atomic layer deposition of Mo2N on itself. The slab was cut from the crystal at rev-vdW-DF2's lattice (a = 4.244, c = 7.987 Å), and is 10.3 Å thick, with its lowest 67% of atoms held and Mo and N outermost. In rev-vdW-DF2 it had the lowest surface energy of 12 endings with the film's own formula, of 8 low-index faces that aren't polar, each in its smallest cell. In rev-vdW-DF2's tests of this slab with Cl, CO and an adatom, a finer k-mesh than the energies' moved an energy of adsorption by up to 0.03 eV (1.3%), a wider cell (where the site was the same) by 0.01 eV (0.4%), and more held layers by 0.01 eV (0.6%), where the percentages are of those energies' mean size. In rev-vdW-DF2 3.5% of the bulk crystal's phonon modes are imaginary, down to 125i cm⁻¹, so it may distort, though this slab didn't. By that functional's static energies this ending would take up more N wherever the film is stable, so a lone fragment here binds to a face that would probably be partly covered. Vibrations are taken on a rigid slab, so by the reduced mass the stretch of a bond to one of its N, other than H's, can be a quarter or more too low. The film is taken to be this form of the crystal, though it may grow in another, or be amorphous.", "method": "Plane-wave PAW DFT. rev-vdW-DF2 made the structures and vibrations, from starts that learned potentials proposed, and r²SCAN+rVV10, optB88-vdW and RPBE are single points on those structures. optB88-vdW is close kin to rev-vdW-DF2, so their agreement shows little, and RPBE has no dispersion, so it binds large fragments too weakly. A star marks what is adsorbed. Each fragment is alone in its cell on a clean face, where a film that grows is crowded and rough. Energies are electronic, with no zero-point energy unless they say so. The slab is Mo72N36, with its lowest 72 atoms held, in a cell of 1.08 nm² by 27.5 Å, with a dipole correction. Its k-mesh is 2×2 shifted for structures and 3×3 shifted for energies, which are extrapolated from a Gaussian smearing of 0.2 eV. Each energy had a search for lower electronic states. rev-vdW-DF2's also tested for a magnet, and the other methods have spin only where it found one. Free molecules and solids were relaxed in rev-vdW-DF2 too, in cells and meshes of their own, and each method has one cutoff for them and the slab. Atoms count as bonded within 1.22 times the sum of their covalent radii plus 0.1 Å, and hollows of different stacking aren't told apart. Wavenumbers are with the slab held still, so by the reduced mass the stretch of a bond to one of its atoms is too low, by up to about half where that atom is much the lighter.", "search": "The learned potential PET-MAD relaxed 112 starts, which were made by docking it at random sites. It then tried 64 changes to the lowest. Another learned potential relaxed 144 more starts. DFT relaxed 3 of the proposed structures.", "known_errors": ["Against 9 binding energies of H, O and small molecules on Ru, Rh and Ir, derived from measurements, the mean absolute error was 0.33 eV (29% of the mean size) in rev-vdW-DF2, 0.49 (43%) in r²SCAN+rVV10, 0.33 (29%) in optB88-vdW and 0.29 (25%) in RPBE. In rev-vdW-DF2, all of them were too strong. RPBE's error is mostly that of NH₃ and two alkanes, which it binds too weakly or not at all. In rev-vdW-DF2, 7 differences between them of over 0.2 eV (0.61 on average) were 25% off, and 100% had the right sign. So rev-vdW-DF2 missed our pass mark (0.2 eV and 25%, with differences under 50% off and 85% right in sign). Trends between faces are barely tested. No measured case had a halogen, a precursor or a large ligand, or was on Mo or a compound.", "A random 75 early fragments were searched again, about three times as hard and from another seed. In rev-vdW-DF2 that found a state over 0.1 eV lower (3% of a mean formation energy) in 6 of them, by at most 0.8 eV. The larger ones among them had had about 50 to 65 starts on PET-MAD, where later ones have 112."], "first_starts_that_became_something_else_on_PET-MAD": {"CH2CH2C*": 2, "cyclo[CCH2CH2]*": 1}, "adsorption_energy_eV": {"reaction": "CH2CCH2(g) → CH2CCH2*", "rev-vdW-DF2": -2.99, "r²SCAN+rVV10": -3.25, "optB88-vdW": -2.89, "RPBE": -1.79, "range": "1.46 eV, 53% of their mean size (0.36 eV without RPBE)", "signs": "agree"}, "formation_energy_eV": {"reaction": "3 CH4(g) → CH2CCH2* + 4 H2(g)", "rev-vdW-DF2": 1.71, "r²SCAN+rVV10": 1.95, "optB88-vdW": 1.76, "RPBE": 3.05, "range": "1.34 eV, 63% of their mean size (0.24 eV without RPBE)", "signs": "agree"}, "desorption": {"about": "Whole, by detailed balance with an ideal gas, assuming that every collision sticks with no barrier, on 15 sites a nm². It may react sooner. The adsorbate's atoms vibrate harmonically on a rigid slab, with imaginary modes and those under 50 cm⁻¹ raised to that, which understates the entropy of what is loosely bound.", "°C": [200, 300, 400], "rev-vdW-DF2_zero_point_change_on_adsorbing_eV": 0.03, "free_energy_of_adsorption_at_10_Pa_eV": {"rev-vdW-DF2": [-1.66, -1.38, -1.11], "r²SCAN+rVV10": [-1.92, -1.64, -1.37], "optB88-vdW": [-1.55, -1.27, -1.0], "RPBE": [-0.46, -0.18, 0.1]}, "log10_rate_constant_per_s": {"rev-vdW-DF2": [-13.6, -8.1, -4.2], "r²SCAN+rVV10": [-16.4, -10.4, -6.2], "optB88-vdW": [-12.4, -7.1, -3.4], "RPBE": [-0.8, 2.5, 4.8], "range": [15.6, 12.9, 11.0], "range_without_RPBE": [4.0, 3.3, 2.8]}}, "in_rev-vdW-DF2": {"bonded": "C to 2 Mo (×2); H to 1 Mo; C to 1 Mo", "bonds_to_the_slab_Å": {"C1–Mo(s)": [2.28, 2.38], "H3–Mo(s)": [2.06], "C4–Mo(s)": [2.16, 2.37], "C5–Mo(s)": [2.28]}, "own_bonds_Å": {"C1–H2": 1.11, "C1–H3": 1.15, "C1–C4": 1.46, "C4–C5": 1.43, "C5–H6": 1.09, "C5–H7": 1.1}, "bader_charge_e": -0.96, "bader_charges_e": {"C1": -0.36, "H2": 0.02, "H3": -0.04, "C4": -0.39, "C5": -0.22, "H6": 0.02, "H7": 0.01}, "work_function_eV": {"clean": 4.15, "with_it": 4.14}, "d_band_centre_of_the_bonded_atoms_when_clean_eV": -0.3, "largest_move_of_a_slab_atom_Å": 0.15, "wavenumbers_cm-1": "210 242 276 314 352 444 483 562 705 837 926 951 1018 1115 1250 1402 1421 2448 2817 2972 3073", "poses_and_their_eV_above_it_on_the_structures_mesh": [["C to 2 Mo (×2); H to 1 Mo; C to 1 Mo", 0.0], ["C to 2 Mo (×2); C to 1 Mo", 0.12]], "structure_Å": "C1 0.00 0.00 1.42; H2 -0.47 0.67 2.18; H3 -0.50 -1.01 1.66; C4 1.46 -0.05 1.37; C5 2.21 1.01 1.96; H6 3.25 0.85 2.25; H7 1.68 1.74 2.59; Mo(s) -0.76 -1.41 -0.34; Mo(s) -0.71 1.42 -0.23; Mo(s) 2.22 1.48 -0.28; Mo(s) 2.15 -1.37 -0.19"}, "run_times": ["a search for a fragment's poses with the learned potential PET-MAD (115 atoms): 660 s on 16 vCPUs (Intel Xeon).", "relaxations with a learned potential, and not DFT (115 atoms): 19 s on one shared H100.", "rev-vdW-DF2 relaxation of a slab, 4 runs (108 to 115 atoms): 56 to 319 s each on 16 vCPUs (AMD EPYC).", "rev-vdW-DF2 single point on a slab, with a search for lower electronic states, 3 runs (108 to 115 atoms): 31 to 1,487 s each on 16 vCPUs (AMD EPYC, Intel Xeon).", "r²SCAN+rVV10 single point on a slab, with a search for lower electronic states, 2 runs (108 to 115 atoms): 227 to 287 s each on 16 vCPUs (AMD EPYC).", "optB88-vdW single point on a slab, with a search for lower electronic states, 2 runs (108 to 115 atoms): 95 to 114 s each on 16 vCPUs (AMD EPYC, Intel Xeon).", "RPBE single point on a slab, with a search for lower electronic states, 2 runs (108 to 115 atoms): 56 to 122 s each on 16 vCPUs (AMD EPYC, Intel Xeon).", "rev-vdW-DF2 force constants of an adsorbate by finite differences in the DFT code, 2 runs (115 atoms): 797 to 1,057 s each on 16 vCPUs (Intel Xeon)."]}